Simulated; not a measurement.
{"formula": "Ag2SbTe2", "space_group": "P-1", "property": "electric field gradients and quadrupole couplings", "method": {"name": "r²SCAN+rVV10", "program": "dft", "known_error": "These runs use's own PAW data, which differ from the ground state's."}, "notes": ["The gradients are for atoms at rest. Vzz is the tensor's principal value of largest size. A coupling is the size of eQVzz/h, for the isotope's tabulated quadrupole moment Q (Stone, IAEA, INDC(NDS)-0833, 2021). A site's number counts its element's sites in the structure's order.", "Spin–orbit coupling is left out, which can move the gradients at and beside Sb and Te. In our tests it moved some heavy elements' by next to nothing, and Bi's in Bi₂Se₃ by over half.", "The remaining notes are on the crystal's structure and ground state.", "r²SCAN+rVV10 puts Cu's and Ag's filled d levels too high, so such a compound's gap is typically 0.6 to 1.1 eV too narrow, and can close."], "caution": "Some of these results are doubtful; see the notes after them.", "values": {"sites": {"Ag1": {"Vzz_1e21_V_per_m2": -8.33, "asymmetry": 0.67}, "Ag2": {"Vzz_1e21_V_per_m2": -4.18, "asymmetry": 0.93}, "Sb": {"Vzz_1e21_V_per_m2": -24.3, "asymmetry": 0.51, "Vzz_axis": "at 80° to its shortest bond (to Te)", "isotope": "121Sb", "quadrupole_coupling_size_MHz": 319, "highest_NQR_line_MHz": 91.6}, "Te1": {"Vzz_1e21_V_per_m2": 36.0, "asymmetry": 0.78}, "Te2": {"Vzz_1e21_V_per_m2": 38.3, "asymmetry": 0.35}}}, "structure": {"cell": {"a": 4.699, "b": 6.902, "c": 9.862, "alpha": 101.41, "beta": 103.29, "gamma": 109}, "sites": [["Ag", "2i", -0.0151, 0.173, 0.3243], ["Ag", "2i", 0.3267, 0.6413, 0.5056], ["Sb", "2i", 0.2712, 0.5648, 0.9072], ["Te", "2i", 0.2003, 0.2668, 0.6426], ["Te", "2i", 0.64, 0.9169, 0.8334]], "relaxed_in": "r²SCAN+rVV10", "starting_structure": "a calculated one from the Alexandria database"}, "ground_state": {"method": "r²SCAN+rVV10", "program": "dft", "energy_above_hull_meV_per_atom": 80, "magnetic_order": "none"}, "notes_on_the_results": {"notes": ["By Löwdin's projections in the DFT code, Sb's p orbital along the axis of Vzz holds 1.17 electrons, and the two across it 0.90 each on average. These counts move charge from anions to cations, so they compare only between sites with like neighbours, and to about 0.03 electron. In our tests such counts followed large changes of a gradient, but not always those of about 10%.", "At Ag1, Ag2, Te1 and Te2, a coarser mesh of k-points may change the gradient by up to a quarter, or by 0.04 × 10²¹ V/m² where it is small.", "Where the asymmetry is near 1, Vzz's sign and axis say little.", "The remaining notes are on the crystal's structure and ground state.", "The crystal's relaxation moved far from the starting structure."]}, "run_times": {"this_property": ["r²SCAN+rVV10 single point with electric field gradients (10 atoms, 1,512 k-points): 5.8 min on 16 vCPUs (Intel Xeon).", "r²SCAN+rVV10 single point with electric field gradients on a coarser k-mesh as a check (10 atoms, 756 k-points): 44 s on 16 vCPUs (Intel Xeon).", "r²SCAN+rVV10 single point (10 atoms, 160 k-points): 20 s on 16 vCPUs (AMD EPYC).", "Together these used 1.8 vCPU-hours."]}}